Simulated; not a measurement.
{"formula": "TlCuThSe3", "space_group": "Cmcm", "property": "point defect", "of": {"defect": "Sm on Th's site"}, "method": {"name": "DD-RSH-CAM supercell at one k-point, with the atoms held where r²SCAN+rVV10 left them after a search in PBEsol, and corrected for its size, with the 4f electrons of Sm held in the core, as many as Sm³⁺ has", "program": "VASP 6.6.1, with our DFT code for the band gap and the permittivities, and pydefect 0.10.1 for the correction", "known_error": "This sort of defect wasn't checked systematically, but donors' levels deeper than 0.1 eV were 0.4 eV from measured ones on average, and anion vacancies' 0.2 eV; any level at which the 4f shell of Sm gains or loses an electron is missing, and so is any charge that needs one."}, "notes": ["Charges from +1 to −1 were calculated, in a supercell of 48 atoms whose images lie 9.5 Å apart. There, at one mean-value k-point, away from Γ, VASP relaxed eight defect structures with PBEsol, and then, with r²SCAN+rVV10, the best at each charge that the defect held. A relaxation stops, often at its first step in the second functional, once it is predicted to gain under 4 meV more in the first or 8 meV in the second, and that gain is counted. One that runs out of steps may have up to 50 meV left. The size correction (after Kumagai and Oba) uses a static permittivity of 15 to 21 by axis.", "The remaining notes are on the crystal's structure and ground state.", "r²SCAN+rVV10 puts Cu's and Ag's filled d levels too high, so such a compound's gap is typically 0.6 to 1.1 eV too narrow, and can close."], "caution": "Some of these results are doubtful; see the notes after them.", "values": {}, "structure": {"cell": {"a": 4.173, "b": 14.232, "c": 10.887}, "sites": [["Tl", "4c", 0, 0.2518, 0.25], ["Cu", "4c", 0, 0.5343, 0.25], ["Th", "4a", 0, 0, 0], ["Se", "4c", 0, 0.9328, 0.25], ["Se", "8f", 0, 0.367, 0.5664]], "relaxed_in": "r²SCAN+rVV10", "starting_structure": "a measured one from the Crystallography Open Database"}, "ground_state": {"method": "r²SCAN+rVV10", "program": "our DFT code", "energy_above_hull_meV_per_atom": 0, "magnetic_order": "none"}, "notes_on_the_results": {"notes": ["VASP then ran DD-RSH-CAM on two of the defect's structures and on the perfect cell, with the atoms held. Those are the states that were stable in r²SCAN or might become so, and the hybrid hasn't tested any other charge. The valence-band top is the perfect cell's highest level, moved by r²SCAN's step from its k-point to the true top, and the gap of 2.3 eV is DD-RSH-CAM's by our DFT code. These values leave out spin–orbit coupling, which narrows the ground state's gap by 0.02 eV. DD-RSH-CAM's share of exact exchange falls from 100% at short range to 13% at long range, which is the inverse of the crystal's electronic permittivity, and is half way between at 0.4 Å. Where a band edge is made of f levels, DD-RSH-CAM's gap can be far too wide. In our tests of CeO₂ and ThO₂, whose f shells are empty, it is 5.0 and 7.3 eV, where HSE06 gives 3.6 and 6.1. In our tests DD-RSH-CAM gives Cu₂O its measured gap, but makes those of CuCl, CuBr and CuI 0.5 to 0.8 eV too wide.", "Its levels in DD-RSH-CAM aren't settled, since at a charge of 0 a carrier has a wide orbital, which in so small a cell gains up to 0.2 eV too much by exchange with itself.", "Counting from the valence-band top, the study from r²SCAN+rVV10's energies, in HSE06's gap of 2.3 eV, has (0/−1) shallow, about 0.028 eV from the valence-band top by a hydrogen-like model.", "These further numbers aren't settled. By DD-RSH-CAM's own states, at 0 and −1, (0/−1) lies 0.31 eV above the valence-band top. The energy of so spread a hole depends on the cell. At its one k-point, the perfect crystal's highest filled level lies 0.03 eV below the valence-band top, and the hole gains up to 0.22 eV by exchange with itself."]}, "run_times": {"this_property": ["Our DFT code, r²SCAN DFPT permittivity and Born charges with their ground state (12 atoms, 81 k-points, further k-points of its own for the field's response): 39 s on 16 vCPUs (AMD EPYC).", "Our DFT code, RPA@r²SCAN dielectric matrix at one q-point with its ground state (12 atoms, 3 k-points, 1,349 empty bands, 150 eV screening cutoff): 39 s on 16 vCPUs (Intel Xeon).", "Our DFT code, DD-RSH-CAM single point (12 atoms, 48 k-points): 2.1 min on 16 vCPUs (AMD EPYC).", "Our DFT code, DD-RSH-CAM's screened stand-in single point with band energies (12 atoms, 48 k-points, bands at 2 k-points): 4.9 min on 16 vCPUs (Intel Xeon).", "Our DFT code, r²SCAN single point, 2 runs (12 atoms): 15 s (48 k-points) and 26 s (144 k-points) on 4 vCPUs (AMD EPYC).", "Our DFT code, r²SCAN single point with band energies (12 atoms, 48 k-points, bands at 52 k-points): 11 s on 16 vCPUs (AMD EPYC).", "Our DFT code, r²SCAN single point with band energies (12 atoms, 48 k-points, bands at 16 k-points): 23 s on 4 vCPUs (AMD EPYC).", "Our DFT code, HSE06 single point with band energies (12 atoms, 48 k-points, bands at 2 k-points): 3.6 min on 16 vCPUs (Intel Xeon).", "Our DFT code, r²SCAN single point with band energies (12 atoms, 81 k-points, bands at 4 k-points): 17 s on 4 vCPUs (Intel Xeon).", "Our DFT code, r²SCAN DFPT Γ-point phonons, permittivity and Born charges with their ground state (12 atoms, 81 k-points, further k-points of its own for the field's response): 50 s on 16 vCPUs (AMD EPYC).", "pydefect, finite-size charge corrections, 9 runs: 1 to 3 s each on 4 vCPUs, summing to 14 s.", "Its runs, timed or not, include those on the perfect crystal, and the semilocal search for the defect's structures."]}}